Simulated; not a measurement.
{"fragment": "SiF", "formula": "SiF", "face": "tetragonal WSi₂(112)", "about": "Part of a network of reactions for the thermal atomic layer deposition of WSi2 on itself. The slab was cut from the crystal at rev-vdW-DF2's lattice (a = 3.226, c = 7.858 Å), and is 8.4 Å thick, with its lowest 57% of atoms held and Si outermost. In rev-vdW-DF2 it had the lowest surface energy of 19 endings of 9 low-index faces that aren't polar, each in its smallest cell, at chemical potentials midway between those of the film's equilibria with its two neighbouring solids. In rev-vdW-DF2's tests of this slab with Cl, CO and an adatom, a finer k-mesh than the energies' moved an energy of adsorption by up to 0.005 eV (0.3%), a wider cell (where the site was the same) by 0.04 eV (2.4%), and more held layers by 0.09 eV (5.5%), where the percentages are of those energies' mean size. Its outer atoms shift off their symmetric places, in patterns that lie within 0.02 eV a cell of one another. The film is taken to be this form of the crystal, though it may grow in another, or be amorphous.", "method": "Plane-wave PAW DFT. rev-vdW-DF2 made the structures and vibrations, from starts that learned potentials proposed, and r²SCAN+rVV10, optB88-vdW and RPBE are single points on those structures. optB88-vdW is close kin to rev-vdW-DF2, so their agreement shows little, and RPBE has no dispersion, so it binds large fragments too weakly. A star marks what is adsorbed. Each fragment is alone in its cell on a clean face, where a film that grows is crowded and rough. Energies are electronic, with no zero-point energy unless they say so. The slab is W24Si60, with its lowest 48 atoms held, in a cell of 1.24 nm² by 25 Å, with a dipole correction. Its k-mesh is 2×2 shifted for structures and 3×3 for energies, which are extrapolated from a Gaussian smearing of 0.2 eV. Each energy had a search for lower electronic states. rev-vdW-DF2's also tested for a magnet, and the other methods have spin only where it found one. Free molecules and solids were relaxed in rev-vdW-DF2 too, in cells and meshes of their own, and each method has one cutoff for them and the slab. Atoms count as bonded within 1.22 times the sum of their covalent radii plus 0.1 Å, and hollows of different stacking aren't told apart. Wavenumbers are with the slab held still, so by the reduced mass the stretch of a bond to one of its atoms is too low, by up to about half where that atom is much the lighter.", "search": "The learned potential PET-MAD relaxed 40 starts, which were made by docking it at random sites. It then tried 16 changes to the lowest. Another learned potential relaxed 48 more starts. DFT relaxed 3 of the proposed structures.", "known_errors": ["Against 9 binding energies of H, O and small molecules on Ru, Rh and Ir, derived from measurements, the mean absolute error was 0.33 eV (29% of the mean size) in rev-vdW-DF2, 0.49 (43%) in r²SCAN+rVV10, 0.33 (29%) in optB88-vdW and 0.29 (25%) in RPBE. In rev-vdW-DF2, all of them were too strong. RPBE's error is mostly that of NH₃ and two alkanes, which it binds too weakly or not at all. In rev-vdW-DF2, 7 differences between them of over 0.2 eV (0.61 on average) were 25% off, and 100% had the right sign. So rev-vdW-DF2 missed our pass mark (0.2 eV and 25%, with differences under 50% off and 85% right in sign). Trends between faces are barely tested. No measured case had a halogen, a precursor or a large ligand, or was on Mo or a compound.", "A random 75 early fragments were searched again, about three times as hard and from another seed. In rev-vdW-DF2 that found a state over 0.1 eV lower (3% of a mean formation energy) in 6 of them, by at most 0.8 eV. The larger ones among them had had about 50 to 65 starts on PET-MAD, where later ones have 112."], "first_starts_that_became_something_else_on_PET-MAD": {"F* + Si*": 7}, "formation_energy_eV": {"reaction": "HF(g) + SiH4(g) → SiF* + 2.5 H2(g)", "rev-vdW-DF2": -1.29, "r²SCAN+rVV10": -1.39, "optB88-vdW": -1.18, "RPBE": -0.86, "range": "0.53 eV, 45% of their mean size (0.21 eV without RPBE)", "signs": "agree"}, "in_rev-vdW-DF2": {"bonded": "Si to 4 Si and 1 W", "bonds_to_the_slab_Å": {"Si2–Si(s)": [2.36, 2.47, 2.53, 2.65], "Si2–W(s)": [2.62]}, "own_bonds_Å": {"F1–Si2": 1.62}, "bader_charge_e": -0.1, "bader_charges_e": {"F1": -0.87, "Si2": 0.76}, "work_function_eV": {"clean": 4.63, "with_it": 4.8}, "d_band_centre_of_the_bonded_atoms_when_clean_eV": -0.31, "largest_move_of_a_slab_atom_Å": 0.66, "wavenumbers_cm-1": "110 130 198 222 252 816", "poses_and_their_eV_above_it_on_the_structures_mesh": [["Si to 2 Si and 1 W", 0.0], ["Si to 4 Si and 1 W", 0.0]], "structure_Å": "F1 0.00 0.00 2.01; Si2 -0.56 0.16 0.49; Si(s) -0.02 -0.30 -1.87; W(s) -0.81 2.15 -1.20; Si(s) -1.71 -1.88 -0.46; Si(s) 1.61 1.34 -0.47; Si(s) -2.77 0.88 0.12"}, "doubts": ["Some of these results are doubtful; see the notes after them."], "notes_on_the_results": {"doubts": ["It moves distant atoms of the slab by up to 0.41 Å, so its energy may include a change of the face itself."]}, "run_times": ["a search for a fragment's poses with the learned potential PET-MAD (86 atoms): 156 s on 16 vCPUs (AMD EPYC).", "relaxations with a learned potential, and not DFT (86 atoms): 6 s on one shared H100.", "rev-vdW-DF2 relaxation of a slab, 4 runs (84 to 86 atoms): 26 to 100 s each on 16 vCPUs (AMD EPYC).", "rev-vdW-DF2 single point on a slab, with a search for lower electronic states, 4 runs (84 to 86 atoms): 16 to 262 s each on 16 vCPUs (AMD EPYC).", "r²SCAN+rVV10 single point on a slab, with a search for lower electronic states, 2 runs (84 to 86 atoms): 82 to 130 s each on 16 vCPUs (AMD EPYC).", "optB88-vdW single point on a slab, with a search for lower electronic states, 2 runs (84 to 86 atoms): 29 to 57 s each on 16 vCPUs (AMD EPYC).", "RPBE single point on a slab, with a search for lower electronic states, 2 runs (84 to 86 atoms): 19 to 33 s each on 16 vCPUs (AMD EPYC).", "rev-vdW-DF2 force constants of an adsorbate by finite differences in the DFT code (86 atoms): 192 s on 16 vCPUs (AMD EPYC)."]}